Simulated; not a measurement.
{"formula": "CoW(PO4)2", "space_group": "P2_1/m", "property": "effective masses", "method": {"name": "r²SCAN+U without spin–orbit coupling or phonons, as the bare bands' conductivity masses, averaged over each edge's carriers at 300 K", "program": "The DFT code and BoltzTraP2 26.3.1"}, "notes": ["A carrier's mass is the harmonic mean over directions.", "The distance to the next band is the least at one k-point, among the states within 0.1 eV of the edge.", "Spin–orbit coupling on its heavy atoms can change the masses markedly.", "The moments are held in their order, which a real crystal may have lost at 300 K. Another order, even of nearly the same energy, can halve or double a heavy mass.", "Values are capped at 50 mₑ. A heavier mass is only rough, and the interpolation's noise can make it far too light.", "These masses can depend strongly on the U, and with the same U two codes differed by a quarter in one of our tests. Real carriers in such a crystal may hop as small polarons, which are left out.", "Coordinates of k are in the reciprocal axes of the conventional cell.", "The remaining notes are on the crystal's structure and ground state.", "The gap in r²SCAN+U may be too narrow, but a U on Mo or W can also open a gap in a crystal that is really a metal.", "The magnetic orders were compared without spin–orbit coupling, which is strong on W, and can change which is lowest.", "r²SCAN+U can choose the wrong magnetic order, or give one to a crystal that really has none."], "caution": "Some of these results are doubtful; see the notes after them.", "values": {"electron_mass_mₑ": 2.8, "electron_masses_by_direction_mₑ": {"along b": 1.1, "along a": 8.5, "normal to the ab plane": "over 50"}, "electron_density_of_states_mass_mₑ": 5.0, "effective_density_of_conduction_states_at_300_K_per_cm3": 2.8e+20, "conduction_bottom_at": "zone-boundary point k = (0.5, 0, 0)", "distance_to_the_next_conduction_band_of_its_spin_eV": 0.92, "hole_mass_mₑ": 7.4, "hole_masses_by_direction_mₑ": {"along a": 3.3, "along b": 12, "normal to the ab plane": "over 50"}, "hole_density_of_states_mass_mₑ": 6.4, "effective_density_of_valence_states_at_300_K_per_cm3": 4.1e+20, "valence_top_at": "Γ", "distance_to_the_next_valence_band_of_its_spin_eV": 0.48}, "structure": {"cell": {"a": 4.842, "b": 5.881, "c": 9.991, "beta": 91.99}, "sites": [["Co", "2e", 0.0782, 0.25, 0.2173], ["W", "2e", 0.4293, 0.25, 0.7203], ["P", "2e", 0.6076, 0.25, 0.4113], ["P", "2e", 0.8722, 0.25, 0.9103], ["O", "2e", 0.1766, 0.25, 0.8807], ["O", "2e", 0.3004, 0.25, 0.3887], ["O", "2e", 0.692, 0.25, 0.5588], ["O", "2e", 0.8283, 0.25, 0.0576], ["O", "4f", 0.2536, 0.5434, 0.6626], ["O", "4f", 0.2855, 0.5514, 0.1668]], "relaxed_in": "r²SCAN+U (U = 2.3 eV on Co and 3 eV on W)", "starting_structure": "a calculated one from the Materials Project"}, "ground_state": {"method": "r²SCAN+U", "program": "dft", "energy_above_hull_meV_per_atom": 56, "magnetic_order": "antiferromagnetic"}, "notes_on_the_results": {"notes": ["Electrons, whose edge lies at the zone-boundary point k = (0.5, 0, 0): 1.07 mₑ along b, 8.50 along a and 1200 normal to the ab plane, with a harmonic mean of 2.85. Their density-of-states mass, with all bands and valleys, is 5.04 mₑ. At the edge's own wavevector, the next band of its spin lies 1.07 eV higher. Among the states within 0.1 eV of the edge, that vertical distance falls to about 0.92 eV.", "Holes, whose edge lies at Γ: 3.26 mₑ along a, 12.4 along b and 53 normal to the ab plane, with a harmonic mean of 7.39. Their density-of-states mass, with all bands and valleys, is 6.45 mₑ. At the edge's own wavevector, the next band of its spin lies 0.87 eV lower. Among the states within 0.1 eV of the edge, that vertical distance falls to about 0.48 eV.", "The remaining notes are on the crystal's structure and ground state.", "The lowest calculated mixture of competing phases rests on the fitted energy of W, with which that metal's compounds are usually off by 0.1 eV for each of its atoms, and seldom by over 0.3. Alloys and other metal-rich compounds of W are left out in r²SCAN+U, and one of them might lower the mixture."], "on_the_method": {"known_error": "We have no test on magnets or on bands as narrow as its holes', whose masses depend strongly on the functional and the U, and whose real carriers often hop as small polarons."}}, "run_times": {"this_property": ["r²SCAN+U single point with band energies, 6 runs (24 atoms, 140 k-points, spin-polarised): from 27 s (bands at 1 k-point) to 2.4 min (bands at 320 k-points) on 16 vCPUs (AMD EPYC), summing to 9.5 min.", "BoltzTraP2, band interpolation and Boltzmann transport (24 atoms, 6 bands, 566 irreducible k-points): 6 s on 4 vCPUs (AMD EPYC).", "Together these used 2.5 vCPU-hours."]}}